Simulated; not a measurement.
{"formula": "Co2NiCuN", "space_group": "P4/mmm", "property": "orbital make-up of the electronic states", "method": {"name": "r²SCAN, with Löwdin's projections of the states", "program": "our DFT code", "known_error": "In our tests on 61 crystals, our DFT code and VASP agreed within 0.05 eV on a centre and 1 point on a share nine times in ten, but another choice of orbitals often changes a share by 10 to 60% of itself, and typically moves a centre by 0.1 eV, or by 0.3 for an early metal's d and 0.7 for a metal's p."}, "notes": ["Our DFT code projects the states on free atoms' orbitals, made orthogonal by Löwdin's method, and our own script averages over energy, so counts and shares are approximate.", "A shell's centre is the mean energy of the middle 80% of its filled states, over all its element's atoms, and its marks are the means around their 10% and 90% points. Its count includes its share of the bonds, so a formally empty shell has one too.", "What a shell has below the lowest energy that is counted, as in the 2s bands of N, O and F, is left out, so its count can be short.", "Energies are from the Fermi level, and states are counted down to −12 eV. A shell may have gaps between its marks, so its centre is a mean and needn't be a level. Weight in a distant band can pull a mark far out, and the centre too.", "Densities of states are of both spins, and are converged to about 5%, except beside narrow peaks and in dips. Those at the Fermi level are averaged over about 0.1 eV, so beside a steep edge they take in its tail.", "The rest of the states lies in shells that aren't named, such as most elements' outer s, or in no orbital, as between the atoms. Most metals' empty p shells aren't projected on, so their neighbours' counts and shares take in part of that weight.", "The remaining notes are on the crystal's structure and ground state.", "r²SCAN can give a metal moments that are too large, or that the real one lacks, and can choose the wrong order."], "structure": {"cell": {"a": 3.714, "c": 3.735}, "sites": [["Co", "2e", 0, 0.5, 0.5], ["Ni", "1a", 0, 0, 0], ["Cu", "1c", 0.5, 0.5, 0], ["N", "1b", 0, 0, 0.5]], "relaxed_in": "r²SCAN", "starting_structure": "a calculated one from the Alexandria database"}, "values": {"filled_shells": {"Co 3d": {"electrons_per_atom": 7.7, "centre_eV": -2.68, "lower_mark_eV": -5.4, "upper_mark_eV": -0.7}, "Ni 3d": {"electrons_per_atom": 8.8, "centre_eV": -2.17, "lower_mark_eV": -4.7, "upper_mark_eV": -0.8}, "Cu 3d": {"electrons_per_atom": 9.8, "centre_eV": -2.69, "lower_mark_eV": -3.9, "upper_mark_eV": -1.5}, "N 2p": {"electrons_per_atom": 4.4, "centre_eV": -7.14, "lower_mark_eV": -8.7, "upper_mark_eV": -2.9}}, "states_at_the_fermi_level_per_eV_per_atom": 0.63, "mean_states_per_eV_per_atom_in_ranges_from_the_fermi_level": {"−1.5 to 0 eV": 1.1, "−0.3 to 0 eV": 0.65, "0 to 0.3 eV": 0.82, "0 to 1.5 eV": 0.56}, "shares_at_the_fermi_level_percent": {"Co 3d": 60, "Ni 3d": 22, "N 2p": 5, "Cu 3d": 5, "the rest": 8}, "states_at_the_fermi_level_per_eV_per_atom_of_its_element": {"Co 3d": 0.94, "Ni 3d": 0.7, "Cu 3d": 0.15, "N 2p": 0.16}}, "ground_state": {"method": "r²SCAN", "program": "our DFT code", "energy_above_hull_meV_per_atom": 68, "magnetic_order": "ferromagnetic"}, "notes_on_the_results": {"notes": ["Within 1.5 eV of the Fermi level the density of states, per eV and atom and averaged over about 0.1 eV, is highest (2.19) at the lower end of that range. Within 1.5 eV of the Fermi level it is lowest (0.27) at the upper end of that range."]}, "run_times": {"this_property": ["Our DFT code, r²SCAN single point with density of states (5 atoms, 10×10×10 k-mesh, 18×18×18 k-mesh for the density of states, spin-polarised): 42 s on 16 vCPUs (Intel Xeon)."]}}